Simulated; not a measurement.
{"material": "KNbO₃/SrZrO₃ on KTaO₃(001)", "family": "junctions of perovskite oxides", "design": {"substrate": "KTaO3", "face": "001", "first": "KNbO3", "second": "SrZrO3"}, "junction": "KNbO₃/SrZrO₃ on KTaO₃(001)", "structure": "perovskite", "substrate": "KTaO₃", "face": "(001)", "method": {"program": "dft", "version": "0.2.0 for most permittivities and relaxations of superlattices", "settings": "PAW at 520 eV. Each layer is relaxed in r²SCAN as a strained bulk crystal. Its band edges are those of a dielectric-dependent hybrid, which is PBE0 with its share of exact exchange set once to the inverse of the layer's electronic permittivity in r²SCAN. r²SCAN adds the shifts from a finer k-mesh and from spin–orbit coupling. The potentials at the atoms of an r²SCAN superlattice line up the two layers, whose middles are held while the interfaces relax, and the barriers are the mean of its two interfaces'."}, "check_against_measurements": {"summary": "The barrier for holes was compared with five measured junctions (Schafranek et al., 2011; Treske et al., 2015; Baniecki et al., 2017; Kim et al., 2019; Hoffmann et al., 2026), which are too few for a verdict. Two of the five are photoemission values that their authors think 0.3 and 0.4 eV too small, and two more junctions were left out since laboratories disagree. Its mean error was 0.58 eV in a value, more than the measured values' mean size of 0.34 eV, and 0.43 eV in a change between two junctions, which beats predicting no change (0.73 eV) only through one of the five. Two barriers calculated as 1.1 eV were measured as 0.16 and 0.30 eV, and one calculated as −0.54 eV as 0.15 eV. HSE06, which hadn't been chosen beforehand, did better on the same five, with 0.37 eV in a value and 0.16 eV in a change. The barrier for electrons did worse than predicting no change, with a mean error of 1.2 eV on six junctions, whose values were derived from valence offsets and gaps, or from tunnelling fits that their authors call underestimates (Kim et al., 2017 and 2019; Cho et al., 2021). Alloys and the gaps are unchecked.", "properties": {"barrier for holes": {"bar": "missed, with too few cases, an error in a change of 0.43 eV, against a bar of 0.35 and 0.73 for predicting no change, and an error in a value of 0.58 eV, against a bar of 0.17", "least_change_taken_as_resolved": "0.75 eV"}}, "failed": {"barrier for electrons": "an error in a change of 0.83 eV, against a bar of 0.13 and 0.27 for predicting no change"}}, "warnings": "An alloy is one small ordered cell, the interfaces are undoped, and the atoms don't vibrate. Whether a layer could be grown, or would relax its strain, separate or take another structure, is untested. Each bulk layer keeps a centre of inversion, so a ferroelectric is calculated unpolarised. The superlattice's free planes can polarise. In five junctions with a titanate, barring their moves in the plane changed the r²SCAN line-up by up to 0.05 eV. Relaxed in the DFT code's r²SCAN, eleven alloys' lattice constants lay from 0.1% below to 0.8% above the interpolated ones, so an alloy's strains can be out by that much. Two B cations in equal amounts are in rock-salt order, whose gap may be far from a random alloy's. The layers share an AO plane at one interface and a BO₂ plane at the other, and the barriers are the mean of the two. Those planes leave no charge even where the cations' valences differ, so any electron gas is left out.", "definitions": "The barrier for electrons is the second layer's conduction edge less the first's, and that for holes is the first's valence edge less the second's. Of the four methods, the last is the result, and the only one that the check against measurements speaks of. The substrate only sets the lattice in the plane. Strain is positive under tension, against a lattice that in an alloy is interpolated linearly between calculated ones.", "barriers_from_the_first_layer_into_the_second_eV": {"r²SCAN": {"electrons": 2.313, "holes": 0.03}, "HSE06": {"electrons": 2.417, "holes": 0.095}, "dielectric-dependent hybrid": {"electrons": 2.563, "holes": 0.432}, "that hybrid with spin–orbit coupling": {"electrons": 2.581, "holes": 0.414}}, "calculated_alignment": "straddling (type I)", "layers": [{"material": "KNbO₃", "is_an_ordered_model_of_an_alloy": false, "strains_along_the_cell_vectors_in_the_plane_percent": [-0.16, -0.16], "principal_strains_in_the_plane_percent": [-0.16, -0.16], "strain_along_the_growth_percent": 0.06, "mean_bonds_A": {"Nb–O": 1.996}, "mean_B_O_B_angles_degrees": {"in the plane": 180.0, "across the plane": 180.0}, "electronic_permittivity_r2scan": 5.73, "share_of_exact_exchange": 0.175, "orbitals_of_the_edges_r2scan": {"valence": {"O 2p": 1.0}, "conduction": {"Nb 4d": 1.0}}, "gap_eV": {"r²SCAN": 1.952, "HSE06": 2.834, "dielectric-dependent hybrid": 2.947, "that hybrid with spin–orbit coupling": 2.902}, "structure_before_relaxing_A": {"symbols": ["O", "O", "O", "O", "O", "O", "O", "O", "O", "O", "O", "O", "Nb", "Nb", "Nb", "Nb", "K", "K", "K", "K"], "cell": [[5.643, 0.0, 0.0], [0.0, 5.643, 0.0], [0.0, 0.0, 7.999645]], "positions": [[1.269675, 1.551825, -0.20002], [4.091175, 1.269675, 0.20002], [1.551825, 4.373325, -0.20002], [4.373325, 4.091175, 0.20002], [0.28211, 0.0, 1.999911], [2.53939, 2.8215, 1.999911], [1.269675, 1.551825, 4.199842], [4.091175, 1.269675, 3.799803], [1.551825, 4.373325, 4.199842], [4.373325, 4.091175, 3.799803], [-0.28211, 0.0, 5.999734], [3.10361, 2.8215, 5.999734], [0.0, 0.0, 0.0], [2.8215, 2.8215, 0.0], [0.0, 0.0, 3.999823], [2.8215, 2.8215, 3.999823], [2.8215, 0.0, 1.999911], [0.0, 2.8215, 1.999911], [2.8215, 0.0, 5.999734], [0.0, 2.8215, 5.999734]]}, "structure_after_relaxing_A": {"symbols": ["O", "O", "O", "O", "O", "O", "O", "O", "O", "O", "O", "O", "Nb", "Nb", "Nb", "Nb", "K", "K", "K", "K"], "cell": [[5.643, 0.0, 0.0], [0.0, 5.643, 0.0], [0.0, 0.0, 7.997081]], "positions": [[1.410723, 1.410778, 7.997016], [4.232223, 1.410722, 6.5e-05], [1.410777, 4.232278, 7.997016], [4.232277, 4.232222, 6.5e-05], [0.000109, 3e-06, 1.99927], [2.821391, 2.821503, 1.99927], [1.410723, 1.410778, 3.998606], [4.232223, 1.410722, 3.998476], [1.410777, 4.232278, 3.998606], [4.232277, 4.232222, 3.998476], [5.642891, -3e-06, 5.997811], [2.821609, 2.821497, 5.997811], [0.0, 0.0, 0.0], [2.8215, 2.8215, 0.0], [0.0, 0.0, 3.998541], [2.8215, 2.8215, 3.998541], [2.821574, 6e-06, 1.99927], [-7.4e-05, 2.821506, 1.99927], [2.821426, -6e-06, 5.997811], [7.4e-05, 2.821494, 5.997811]]}}, {"material": "SrZrO₃", "is_an_ordered_model_of_an_alloy": false, "strains_along_the_cell_vectors_in_the_plane_percent": [-2.91, -2.91], "principal_strains_in_the_plane_percent": [-2.91, -2.91], "strain_along_the_growth_percent": 2.93, "mean_bonds_A": {"Zr–O": 2.08}, "mean_B_O_B_angles_degrees": {"in the plane": 150.8, "across the plane": 175.5}, "electronic_permittivity_r2scan": 4.27, "share_of_exact_exchange": 0.234, "orbitals_of_the_edges_r2scan": {"valence": {"O 2p": 0.988, "Zr 4p": 0.011}, "conduction": {"O 2p": 0.037, "Zr 4d": 0.96}}, "gap_eV": {"r²SCAN": 4.294, "HSE06": 5.346, "dielectric-dependent hybrid": 5.942, "that hybrid with spin–orbit coupling": 5.897}, "structure_before_relaxing_A": {"symbols": ["O", "O", "O", "O", "O", "O", "O", "O", "O", "O", "O", "O", "Zr", "Zr", "Zr", "Zr", "Sr", "Sr", "Sr", "Sr"], "cell": [[5.643, 0.0, 0.0], [0.0, 5.643, 0.0], [0.0, 0.0, 8.366834]], "positions": [[1.269675, 1.551825, -0.209156], [4.091175, 1.269675, 0.209156], [1.551825, 4.373325, -0.209156], [4.373325, 4.091175, 0.209156], [0.28217, 0.0, 2.091708], [2.53933, 2.8215, 2.091708], [1.551825, 1.269675, 4.392573], [4.373325, 1.551825, 3.974261], [1.269675, 4.091175, 4.392573], [4.091175, 4.373325, 3.974261], [-0.28217, 0.0, 6.275125], [3.10367, 2.8215, 6.275125], [0.0, 0.0, 0.0], [2.8215, 2.8215, 0.0], [0.0, 0.0, 4.183417], [2.8215, 2.8215, 4.183417], [2.8215, 0.0, 2.091708], [0.0, 2.8215, 2.091708], [2.8215, 0.0, 6.275125], [0.0, 2.8215, 6.275125]]}, "structure_after_relaxing_A": {"symbols": ["O", "O", "O", "O", "O", "O", "O", "O", "O", "O", "O", "O", "Zr", "Zr", "Zr", "Zr", "Sr", "Sr", "Sr", "Sr"], "cell": [[5.643, 0.0, 0.0], [0.0, 5.643, 0.0], [0.0, -0.013541, 8.460577]], "positions": [[1.044748, 1.763244, 8.408936], [3.866248, 1.044715, 0.051641], [1.776752, 4.584744, 8.408936], [4.598252, 3.866215, 0.051641], [0.083104, -0.003385, 2.115144], [2.738396, 2.818115, 2.115144], [1.776752, 1.037945, 4.28193], [4.598252, 1.770014, 4.178648], [1.044748, 3.859445, 4.28193], [3.866248, 4.591514, 4.178648], [5.559896, -0.010156, 6.345433], [2.904604, 2.811344, 6.345433], [-0.0, -0.0, -0.0], [2.8215, 2.8215, 0.0], [0.0, -0.00677, 4.230289], [2.8215, 2.81473, 4.230289], [2.802171, -0.003385, 2.115144], [0.019329, 2.818115, 2.115144], [2.840829, -0.010156, 6.345433], [-0.019329, 2.811344, 6.345433]]}}], "superlattice": {"thicknesses_A": {"KNbO₃": 22.0, "SrZrO₃": 27.5}, "atoms_held": [1, 3, 6, 8, 11, 14, 17, 20, 23, 26, 29, 31, 34, 36, 39, 42, 45, 48, 51, 53, 56, 59, 63, 66, 70, 73, 76, 79, 82, 85, 89, 92, 95, 98, 102, 105, 108, 111, 115, 118], "structure_before_relaxing_A": {"symbols": ["O", "O", "O", "O", "O", "O", "O", "O", "O", "O", "O", "O", "O", "O", "O", "O", "O", "O", "O", "O", "O", "O", "O", "O", "O", "O", "O", "O", "O", "O", "O", "O", "O", "Nb", "Nb", "Nb", "Nb", "Nb", "Nb", "Nb", "Nb", "Nb", "Nb", "Nb", "K", "K", "K", "K", "K", "K", "K", "K", "K", "K", "K", "O", "O", "O", "O", "O", "O", "O", "O", "O", "O", "O", "O", "O", "O", "O", "O", "O", "O", "O", "O", "O", "O", "O", "O", "O", "O", "O", "O", "O", "O", "O", "O", "O", "O", "O", "O", "O", "O", "O", "Zr", "Zr", "Zr", "Zr", "Zr", "Zr", "Zr", "Zr", "Zr", "Zr", "Zr", "Zr", "Zr", "Sr", "Sr", "Sr", "Sr", "Sr", "Sr", "Sr", "Sr", "Sr", "Sr", "Sr", "Sr", "Sr"], "cell": [[5.643, 0.0, 0.0], [0.0, 5.643, 0.0], [0.0, -0.044008, 49.488848]], "positions": [[1.410723, 1.36677, 49.488783], [1.410723, 1.410778, 7.997016], [1.410723, 1.410778, 15.994097], [4.232223, 1.410722, 7.997146], [4.232223, 1.410722, 15.994227], [1.410777, 4.18827, 49.488783], [1.410777, 4.232278, 7.997016], [1.410777, 4.232278, 15.994097], [4.232277, 4.232222, 7.997146], [4.232277, 4.232222, 15.994227], [0.000109, 3e-06, 1.99927], [0.000109, 3e-06, 9.996351], [0.000109, 3e-06, 17.993432], [2.821391, 2.821503, 1.99927], [2.821391, 2.821503, 9.996351], [2.821391, 2.821503, 17.993432], [1.410723, 1.410778, 3.998606], [1.410723, 1.410778, 11.995687], [1.410723, 1.410778, 19.992768], [4.232223, 1.410722, 3.998476], [4.232223, 1.410722, 11.995557], [4.232223, 1.410722, 19.992638], [1.410777, 4.232278, 3.998606], [1.410777, 4.232278, 11.995687], [1.410777, 4.232278, 19.992768], [4.232277, 4.232222, 3.998476], [4.232277, 4.232222, 11.995557], [4.232277, 4.232222, 19.992638], [5.642891, -3e-06, 5.997811], [5.642891, -3e-06, 13.994892], [2.821609, 2.821497, 5.997811], [2.821609, 2.821497, 13.994892], [2.821609, 2.821497, 21.991973], [-0.0, -0.0, -0.0], [-0.0, -0.0, 7.997081], [-0.0, -0.0, 15.994162], [2.8215, 2.8215, 7.997081], [2.8215, 2.8215, 15.994162], [-0.0, -0.0, 3.998541], [-0.0, -0.0, 11.995622], [-0.0, -0.0, 19.992703], [2.8215, 2.8215, 3.998541], [2.8215, 2.8215, 11.995622], [2.8215, 2.8215, 19.992703], [2.821574, 6e-06, 1.99927], [2.821574, 6e-06, 9.996351], [2.821574, 6e-06, 17.993432], [5.642926, 2.821506, 1.99927], [5.642926, 2.821506, 9.996351], [5.642926, 2.821506, 17.993432], [2.821426, -6e-06, 5.997811], [2.821426, -6e-06, 13.994892], [7.4e-05, 2.821494, 5.997811], [7.4e-05, 2.821494, 13.994892], [7.4e-05, 2.821494, 21.991973], [1.044748, 1.7734, 24.055476], [1.044748, 1.759859, 32.516053], [1.044748, 1.746318, 40.97663], [3.866248, 1.04133, 24.158758], [3.866248, 1.027789, 32.619335], [3.866248, 1.014248, 41.079912], [3.866248, 1.044715, 0.051641], [1.776752, 4.5949, 24.055476], [1.776752, 4.581359, 32.516053], [1.776752, 4.567818, 40.97663], [4.598252, 3.86283, 24.158758], [4.598252, 3.849289, 32.619335], [4.598252, 3.835748, 41.079912], [4.598252, 3.866215, 0.051641], [0.083104, -0.00677, 26.222261], [0.083104, -0.020311, 34.682838], [0.083104, -0.033852, 43.143415], [2.738396, 2.81473, 26.222261], [2.738396, 2.801189, 34.682838], [2.738396, 2.787648, 43.143415], [1.776752, 1.03456, 28.389047], [1.776752, 1.021019, 36.849624], [1.776752, 1.007478, 45.310201], [4.598252, 1.766629, 28.285765], [4.598252, 1.753088, 36.746342], [4.598252, 1.739547, 45.206919], [1.044748, 3.85606, 28.389047], [1.044748, 3.842519, 36.849624], [1.044748, 3.828978, 45.310201], [3.866248, 4.588129, 28.285765], [3.866248, 4.574588, 36.746342], [3.866248, 4.561047, 45.206919], [5.559896, -0.0, 21.991973], [5.559896, -0.013541, 30.45255], [5.559896, -0.027082, 38.913127], [5.559896, -0.040623, 47.373704], [2.904604, 2.807959, 30.45255], [2.904604, 2.794418, 38.913127], [2.904604, 2.780877, 47.373704], [-0.0, -0.003385, 24.107117], [-0.0, -0.016926, 32.567694], [-0.0, -0.030467, 41.028271], [2.8215, 2.818115, 24.107117], [2.8215, 2.804574, 32.567694], [2.8215, 2.791033, 41.028271], [2.8215, 2.8215, -0.0], [-0.0, -0.010155, 28.337406], [-0.0, -0.023696, 36.797983], [-0.0, -0.037237, 45.25856], [2.8215, 2.811345, 28.337406], [2.8215, 2.797804, 36.797983], [2.8215, 2.784263, 45.25856], [2.802171, -0.00677, 26.222261], [2.802171, -0.020311, 34.682838], [2.802171, -0.033852, 43.143415], [0.019329, 2.81473, 26.222261], [0.019329, 2.801189, 34.682838], [0.019329, 2.787648, 43.143415], [2.840829, -0.0, 21.991973], [2.840829, -0.013541, 30.45255], [2.840829, -0.027082, 38.913127], [2.840829, -0.040623, 47.373704], [5.623671, 2.807959, 30.45255], [5.623671, 2.794418, 38.913127], [5.623671, 2.780877, 47.373704]]}, "structure_after_relaxing_A": {"symbols": ["O", "O", "O", "O", "O", "O", "O", "O", "O", "O", "O", "O", "O", "O", "O", "O", "O", "O", "O", "O", "O", "O", "O", "O", "O", "O", "O", "O", "O", "O", "O", "O", "O", "Nb", "Nb", "Nb", "Nb", "Nb", "Nb", "Nb", "Nb", "Nb", "Nb", "Nb", "K", "K", "K", "K", "K", "K", "K", "K", "K", "K", "K", "O", "O", "O", "O", "O", "O", "O", "O", "O", "O", "O", "O", "O", "O", "O", "O", "O", "O", "O", "O", "O", "O", "O", "O", "O", "O", "O", "O", "O", "O", "O", "O", "O", "O", "O", "O", "O", "O", "O", "Zr", "Zr", "Zr", "Zr", "Zr", "Zr", "Zr", "Zr", "Zr", "Zr", "Zr", "Zr", "Zr", "Sr", "Sr", "Sr", "Sr", "Sr", "Sr", "Sr", "Sr", "Sr", "Sr", "Sr", "Sr", "Sr"], "cell": [[5.643, 0.0, 0.0], [0.0, 5.643, 0.0], [0.0, -0.044008, 49.488848]], "positions": [[1.19502, 1.50992, 49.301314], [1.410723, 1.410778, 7.997016], [1.412528, 1.37201, 15.996152], [4.232223, 1.410722, 7.997146], [4.231912, 1.373765, 15.99599], [1.549789, 4.407043, 49.292304], [1.410777, 4.232278, 7.997016], [1.410085, 4.195789, 15.990207], [4.232277, 4.232222, 7.997146], [4.236538, 4.191784, 15.997074], [0.016297, 0.000484, 1.949331], [0.000109, 3e-06, 9.996351], [-0.006352, -0.022201, 17.991729], [2.841287, 2.82722, 2.048701], [2.821391, 2.821503, 9.996351], [2.803678, 2.808536, 17.989932], [1.442447, 1.402525, 4.000344], [1.410723, 1.410778, 11.995687], [1.426635, 1.368763, 20.026296], [4.275837, 1.410269, 3.995309], [4.232223, 1.410722, 11.995557], [4.212563, 1.411137, 19.984464], [1.435534, 4.236548, 4.002579], [1.410777, 4.232278, 11.995687], [1.382679, 4.223586, 20.027419], [4.269149, 4.242553, 3.996786], [4.232277, 4.232222, 11.995557], [4.155998, 4.281586, 20.016574], [5.652519, 0.001284, 5.991732], [5.642891, -3e-06, 13.994892], [2.839648, 2.822083, 6.011212], [2.821609, 2.821497, 13.994892], [2.827489, 2.784913, 21.945526], [-0.005089, 0.002245, -0.021741], [0.0, 0.0, 7.997081], [0.004726, 0.110719, 15.994107], [2.8215, 2.8215, 7.997081], [2.825591, 2.933186, 15.994231], [-0.112342, 0.001164, 4.014481], [0.0, 0.0, 11.995622], [0.097387, 0.003605, 20.003273], [2.700764, 2.822702, 3.9845], [2.8215, 2.8215, 11.995622], [2.921533, 2.827096, 20.002588], [2.793807, 0.00398, 2.002366], [2.821574, 6e-06, 9.996351], [2.845503, 0.025247, 17.972653], [5.612932, 2.819863, 2.00121], [5.642926, 2.821506, 9.996351], [5.668038, 2.845382, 17.990664], [2.79625, 0.001698, 6.009794], [2.821426, -6e-06, 13.994892], [-0.024912, 2.821957, 6.009578], [7.4e-05, 2.821494, 13.994892], [0.030942, 2.830051, 22.05116], [1.101733, 1.719631, 24.244057], [1.044748, 1.759859, 32.516053], [1.046166, 1.74492, 40.980777], [3.889956, 1.064233, 24.089863], [3.866248, 1.027789, 32.619335], [3.865335, 1.012462, 41.073585], [4.08788, 1.1927, -0.159232], [1.77122, 4.588758, 23.986527], [1.776752, 4.581359, 32.516053], [1.776141, 4.566692, 40.979802], [4.536049, 3.928727, 24.264412], [4.598252, 3.849289, 32.619335], [4.600411, 3.834019, 41.072302], [4.452936, 4.092373, -0.168379], [0.070958, -0.04445, 26.231736], [0.083104, -0.020311, 34.682838], [0.063933, -0.032097, 43.143665], [2.762901, 2.845231, 26.232091], [2.738396, 2.801189, 34.682838], [2.757919, 2.795399, 43.13591], [1.776885, 1.03792, 28.366331], [1.776752, 1.021019, 36.849624], [1.784043, 1.001241, 45.280457], [4.597478, 1.765221, 28.295031], [4.598252, 1.753088, 36.746342], [4.602052, 1.740775, 45.21915], [1.046261, 3.85699, 28.413067], [1.044748, 3.842519, 36.849624], [1.040396, 3.824354, 45.28608], [3.863788, 4.59417, 28.301384], [3.866248, 4.574588, 36.746342], [3.867489, 4.562982, 45.224937], [5.575915, 0.004603, 21.943837], [5.56712, -0.004842, 30.4561], [5.559896, -0.027082, 38.913127], [5.611576, -0.029009, 47.376229], [2.905469, 2.797072, 30.456157], [2.904604, 2.794418, 38.913127], [2.861078, 2.781964, 47.345296], [0.012892, -0.002907, 24.135962], [0.0, -0.016926, 32.567694], [-0.000564, -0.031471, 41.02704], [2.821471, 2.822531, 24.136363], [2.8215, 2.804574, 32.567694], [2.82335, 2.790083, 41.022816], [2.818412, 2.825111, -0.049122], [0.001083, -0.010073, 28.343629], [0.0, -0.023696, 36.797983], [0.003857, -0.03757, 45.258843], [2.82298, 2.816158, 28.343672], [2.8215, 2.797804, 36.797983], [2.821393, 2.783394, 45.243994], [2.814549, -0.004367, 26.19392], [2.802171, -0.020311, 34.682838], [2.808818, -0.040722, 43.138739], [0.012957, 2.8289, 26.251652], [0.019329, 2.801189, 34.682838], [0.016772, 2.78353, 43.138545], [2.885689, 0.012893, 22.011183], [2.836208, -0.006916, 30.448859], [2.840829, -0.027082, 38.913127], [2.829855, -0.043081, 47.365669], [5.621304, 2.806485, 30.458904], [5.623671, 2.794418, 38.913127], [5.634225, 2.77645, 47.365664]]}}, "run_times": ["r²SCAN relaxation of a strained layer in the DFT code, 4 runs (20 atoms): 28 to 57 s each on 16 vCPUs (AMD EPYC, Intel Xeon).", "r²SCAN bands and permittivity of a strained layer in the DFT code, 2 runs (20 atoms): 53 to 112 s each on 16 vCPUs (Intel Xeon).", "r²SCAN, HSE06, dielectric-dependent hybrid and spin–orbit levels of a strained layer in the DFT code, 2 runs (20 atoms): 118 to 128 s each on 16 vCPUs (AMD EPYC, Intel Xeon).", "r²SCAN relaxation of the superlattice (120 atoms): 503 s on 16 vCPUs (Intel Xeon)."]}